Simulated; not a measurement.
{"stack_from_the_bottom_up": "Al-terminated CuAl2(110) | about 10 Å of melt-quenched TaN | Al-terminated CuAl2(110)", "subject": "The electrical resistance and the adhesion of a thin melt-quenched film between two conductors, as at the floor of a via in a chip's wiring.", "series": ["Conductors on both sides of about 10 Å of melt-quenched TaN (what changes is the conductor)", "Films of melt-quenched TaN between two crystals of Al-terminated CuAl2(110) (what changes is the film's thickness)", "Liners between two crystals of Al-terminated CuAl2(110) (what changes is the liner, which is one sheet, a film of about 1 nm, or a few such films)"], "method": {"structure": "Plane-wave PAW r²SCAN in our DFT code, at 0 K, with a smooth cutoff centred on 510 eV and no spin–orbit coupling. The slab has 196 atoms and 81 Å², with vacuum beyond it and a dipole correction. Its crystals share one plane lattice, at which each bulk was relaxed along the normal. Each lead's outer planes keep that bulk's spacing, and the upper ones move as one block. The rest was relaxed with 12 k-points in the plane and 0.2 eV of Gaussian smearing, without spin.", "search": "The film's atoms were placed at random and heated to 5250 K between frozen leads, at a chosen density, on the learned potential PET-MAD-XS. It was cooled at once or within up to 7 ps (with every mass set to 40 u), and then briefly warmed to 700 K with the leads and its thickness free. Of 45 such quenches, PET-MAD picked the lowest that kept both leads whole and were nowhere much ordered, or else the least ordered. r²SCAN relaxed 3, which can order one further, and its lowest is given. So they're small samples of a very fast quench, chosen against order, and neither the film's lowest form nor a deposited film.", "resistance": "Landauer transmission at zero bias between two semi-infinite perfect crystals, from plane-wave PAW DFT in our DFT code, in r²SCAN, PBEsol and LAK (the meta-GGA of Lebeda, Aschebrock and Kümmel), all on one structure. The junction's potential comes from a slab of 316 atoms, with about 15 Å or more of each crystal, k-points that span 38 Å or more, a Gaussian smearing of 0.1 eV and no search for lower electronic states. Each crystal's potential comes from a bulk run of its own. The plane waves fade out smoothly around 510 eV in r²SCAN, 480 eV in PBEsol and 570 eV in LAK. The conductance per area, G, is averaged over the electrons' energies at 300 K, with the atoms at rest, and is summed over 74 inequivalent k-points in r²SCAN, on a fixed mesh of 12×12. With G₁ and G₂ the perfect crystals' ballistic conductances, the specific resistance is 1/G − (1/G₁ + 1/G₂)/2, a formula that takes the arriving electrons' directions to be randomised. 1 fΩ m² is 10⁻¹⁵ Ω m².", "adhesion": "The stack is parted at the weakest rigid cut that was found, which may run through the film, along one of its faces or just inside a lead. The rigid work of separation leaves each half's atoms as they were. The potentials ranked 95 partings, and r²SCAN their best 3. The relaxed work is the same cut's, and is lowered by any energy that the quenched film frees by rearranging, so that cut or another may relax to much less. The whole film is also parted rigidly from each lead, which strips off any of its light atoms that have bonded to that lead, and can leave one with no neighbour. Each half keeps the stack's plane lattice, and for the relaxed work was shaken and relaxed by r²SCAN, with no search for reconstructions. The energies are single points with 22 k-points and 0.15 eV of smearing, extrapolated to none, each with a search for lower electronic states, which tries other magnetic orders in r²SCAN only. PBEsol and RPBE use r²SCAN's structures, scaled evenly to their own mean volume of the two leads."}, "checks_and_errors": {"resistance": "This method missed its lab check. On sharp joins of 27 pairs of elemental metals, the main method differed from the resistances measured in cold, mostly sputtered multilayers by a factor of 1.8 on average, with 16 too high, and several off by over threefold. A magnet counted by a quarter of the sum of its two spins' resistances. Without the 4 pairs that mix most in those samples the mean factor was 1.6. Where two pairs' measurements differ by over 75%, it ordered them rightly 83% of the time. Through a layer of h-BN it was many orders of magnitude under the one measurement, whose transferred sheet may not have been in clean contact. We found no usable measurement for a conducting liner, a residue or a compound's join. As a second code, SIESTA with TBtrans repeated 88 of our smaller junctions in PBEsol, on the same structures and by the same formula. Of those, 53 had a liner or residue, and 81 were drawn at random. It gave no result on 2 more. It hadn't finished 2 more. Our DFT code's whole resistance differed from SIESTA's by a median 1.9%, and by at most 17%.", "adhesion": "Works of adhesion missed our lab check, on 12 similar pairs, nearly all with Cu. Clean cells at 0 K differed from the measurements, most of which were made hot, by 99% of their size on average (10 too high).", "our_tests_of_these_stacks": "In 12 stacks without a quenched film, longer leads with refined k-points moved the resistance by under 4%, but by 9% through graphene, and in eight denser k-points moved the work by under 1%. The other samples show how much the arrangement matters. No wider repeat or slower quench was tried.", "limits": "Each sample is one small periodic patch, whose atoms are at rest. Semilocal functionals can make an oxide or a nitride conduct too well."}, "layers_in_r²SCAN": {"lower CuAl2": {"crystal": "θ phase", "surface_cells": 4, "principal_strains_in_the_plane_percent": [0.0, 0.0], "strain_along_the_normal_percent": 0.0}, "TaN": {"atoms": {"Ta": 34, "N": 34}, "atoms_per_nm2": 83.5, "range_of_their_heights_A": 9.29}, "upper CuAl2": {"crystal": "θ phase", "surface_cells": 4, "principal_strains_in_the_plane_percent": [0.0, 0.0], "strain_along_the_normal_percent": 0.0, "least_angle_between_its_closest_rows_and_those_of_the_crystal_below_deg": 0}}, "resistance": {"by_method": {"r²SCAN": {"specific_resistance_fOhm_m2": 4.9, "conductance_per_fOhm_m2": 0.166, "perfect_crystal's_ballistic_conductance_per_fOhm_m2": 0.889, "percent_of_channels_reflected": 81.3, "change_in_the_resistance_on_every_other_k_point_percent": 2.3}, "PBEsol": {"specific_resistance_fOhm_m2": 4.48, "conductance_per_fOhm_m2": 0.1795, "perfect_crystal's_ballistic_conductance_per_fOhm_m2": 0.913, "percent_of_channels_reflected": 80.3, "change_in_the_resistance_on_every_other_k_point_percent": 2.5}, "LAK": {"specific_resistance_fOhm_m2": 5.14, "conductance_per_fOhm_m2": 0.1592, "perfect_crystal's_ballistic_conductance_per_fOhm_m2": 0.875, "percent_of_channels_reflected": 81.8, "change_in_the_resistance_on_every_other_k_point_percent": 2.5}}, "range_across_methods_as_percent_of_their_mean": 13.7, "what_it_adds_to_a_via_of_10_by_10_nm_in_r²SCAN_ohm": 49.0}, "adhesion": {"the weakest cut": {"rigid_work_of_separation_J_m2": {"r²SCAN": 2.49, "PBEsol": 2.65, "RPBE": 2.04}, "relaxed_work_of_separation_J_m2": {"r²SCAN": 2.33, "PBEsol": 2.48, "RPBE": 1.83}, "where": "The cut leaves the film whole, and tears 8 Al + 8 Cu from the lower lead.", "work_functions_of_the_relaxed_faces_in_r²SCAN_eV": {"lower half": 4.48, "upper half": 4.63}}, "lower CuAl2 | TaN": {"rigid_work_of_parting_the_whole_film_from_that_lead_J_m2": {"r²SCAN": 3.37, "PBEsol": 3.54, "RPBE": 2.81}}, "TaN | upper CuAl2": {"rigid_work_of_parting_the_whole_film_from_that_lead_J_m2": {"r²SCAN": 3.81, "PBEsol": 3.96, "RPBE": 3.24}}}, "other_samples": [{"r²SCAN_energy_over_the_given_form_J_m2": 0.045, "r²SCAN_specific_resistance_fOhm_m2": 5.71, "r²SCAN_rigid_work_of_separation_J_m2": 2.47, "r²SCAN_relaxed_work_of_separation_J_m2": 2.22, "notes": ["The film is disordered, apart from any layering.", "The cut leaves the film whole, and tears 8 Al + 8 Cu from the lower lead.", "As the halves relaxed, 1 of the film's 68 atoms moved by over 0.5 Å, and the furthest went 0.6 Å."]}, {"r²SCAN_energy_over_the_given_form_J_m2": 0.069, "r²SCAN_specific_resistance_fOhm_m2": 5.21, "r²SCAN_rigid_work_of_separation_J_m2": 2.4, "r²SCAN_relaxed_work_of_separation_J_m2": 2.2, "notes": ["The film is disordered, apart from any layering.", "The cut leaves the film whole, and tears 16 Al + 8 Cu from the lower lead.", "As the halves relaxed, none of the film's 68 atoms moved by over 0.5 Å, and the furthest went 0.4 Å."]}], "with_copper_for_comparison": {"Cu(111) | about 10 Å of melt-quenched TaN | Cu(111)": {"specific_resistance_fOhm_m2": {"r²SCAN": 3.24, "PBEsol": 3.06, "LAK": 3.36}, "rigid_work_of_separation_J_m2": {"r²SCAN": 2.69, "PBEsol": 2.88, "RPBE": 2.06}, "notes": ["The cut parts the whole film cleanly from the upper lead."]}}, "bonds_and_charges_in_r²SCAN": {"TaN": {"its_atoms": {"Ta": {"atoms": 34}, "N": {"atoms": 34}}, "their_neighbours": {"N-N": {"shortest_A": 2.47}, "N-Al": {"shortest_A": 1.94, "within_2.3_A": {"for_each_atom": 0.1, "mean_A": 2.03}}, "N-Cu": {"shortest_A": 2.53}, "N-Ta": {"shortest_A": 1.95, "within_2.59_A": {"for_each_atom": 4.2, "mean_A": 2.14}}, "Ta-N": {"shortest_A": 1.95, "within_2.59_A": {"for_each_atom": 4.2, "mean_A": 2.14}}, "Ta-Al": {"shortest_A": 2.7, "within_3.19_A": {"for_each_atom": 0.9, "mean_A": 2.93}}, "Ta-Cu": {"shortest_A": 2.52, "within_3.32_A": {"for_each_atom": 0.9, "mean_A": 2.91}}, "Ta-Ta": {"shortest_A": 2.73, "within_3.48_A": {"for_each_atom": 6.4, "mean_A": 3.1}}}, "the_leads'_atoms_that_it_touches_beyond_that_range": {"Al": {"atoms": 14}, "Cu": {"atoms": 16}}}, "the leads' deeper relaxed planes": {"lower CuAl2": {"Al": {"atoms": 13}, "Cu": {"atoms": 8}}, "upper CuAl2": {"Al": {"atoms": 13}, "Cu": {"atoms": 8}}}}, "notes": ["The film is disordered, apart from any layering: in its most ordered slice of 16 heavy atoms, the strongest Bragg peak off the normal has 0.83 of a lattice's amplitude, against 0.70 for random places.", "Of its 34 N atoms, the lower lead bonds to 2 and the upper to 2.", "As the halves relaxed, none of the film's 68 atoms moved by over 0.5 Å, and the furthest went 0.5 Å.", "r²SCAN found moments of up to 0.3 μB in the rigid upper half, counting the slab's far faces. The other methods' single points lost them, so those moments may be an artefact of r²SCAN."], "structure": {"about": "The relaxed slab. Its first 28 atoms and its next 28 are perfect crystal, which the lower and the upper lead continue.", "cell_A": [[9.5987, 0.0, 0.0], [-4.7994, 8.4873, 0.0], [0.0, 0.0, 45.0]], "atoms_A": [["Al", 2.4, 7.136, 10.744], ["Al", 4.799, 2.892, 10.744], ["Al", -2.4, 7.136, 10.744], ["Al", 0.0, 2.892, 10.744], ["Al", 0.0, 5.784, 9.392], ["Al", 2.4, 1.541, 9.392], ["Al", 4.799, 5.784, 9.392], ["Al", 7.199, 1.541, 9.392], ["Al", 4.799, 0.0, 9.392], ["Al", 2.4, 4.244, 9.392], ["Al", 0.0, 0.0, 9.392], ["Al", -2.4, 4.244, 9.392], ["Al", -2.4, 7.136, 8.041], ["Al", 0.0, 2.892, 8.041], ["Al", 2.4, 7.136, 8.041], ["Al", 4.799, 2.892, 8.041], ["Cu", -1.2, 5.014, 7.27], ["Cu", 1.2, 0.77, 7.27], ["Cu", 3.6, 5.014, 7.27], ["Cu", 5.999, 0.77, 7.27], ["Cu", 1.2, 5.014, 7.27], ["Cu", 3.6, 0.77, 7.27], ["Cu", 5.999, 5.014, 7.27], ["Cu", 8.399, 0.77, 7.27], ["Al", 0.0, 7.136, 6.5], ["Al", 2.4, 2.892, 6.5], ["Al", 4.799, 7.136, 6.5], ["Al", 7.199, 2.892, 6.5], ["Al", 0.535, 6.143, 34.05], ["Al", 2.934, 1.9, 34.05], ["Al", 5.334, 6.143, 34.05], ["Al", 7.734, 1.9, 34.05], ["Al", 2.934, 7.495, 35.402], ["Al", 5.334, 3.251, 35.402], ["Al", -1.865, 7.495, 35.402], ["Al", 0.535, 3.251, 35.402], ["Al", 2.934, 4.792, 35.402], ["Al", 5.334, 0.548, 35.402], ["Al", -1.865, 4.792, 35.402], ["Al", 0.535, 0.548, 35.402], ["Al", 5.334, 6.143, 36.753], ["Al", 7.734, 1.9, 36.753], ["Al", 0.535, 6.143, 36.753], ["Al", 2.934, 1.9, 36.753], ["Cu", 6.534, 4.022, 37.524], ["Cu", 4.134, 8.265, 37.524], ["Cu", 1.734, 4.022, 37.524], ["Cu", -0.665, 8.265, 37.524], ["Cu", 4.134, 4.022, 37.524], ["Cu", 1.734, 8.265, 37.524], ["Cu", -0.665, 4.022, 37.524], ["Cu", -3.065, 8.265, 37.524], ["Al", 2.934, 6.143, 38.294], ["Al", 5.334, 1.9, 38.294], ["Al", -1.865, 6.143, 38.294], ["Al", 0.535, 1.9, 38.294], ["Al", 2.331, 7.218, 16.54], ["Al", 4.895, 2.944, 16.228], ["Al", -2.452, 7.02, 16.302], ["Al", 0.059, 2.863, 16.334], ["Cu", 3.549, 5.002, 15.77], ["Cu", 6.006, 0.804, 15.669], ["Cu", -1.161, 5.022, 15.662], ["Cu", 1.222, 0.706, 15.778], ["Cu", 5.975, 5.02, 15.648], ["Cu", 8.397, 0.761, 15.572], ["Cu", 1.18, 5.063, 15.905], ["Cu", 3.603, 0.703, 16.072], ["Al", 4.71, 7.093, 15.052], ["Al", 7.261, 2.92, 14.941], ["Al", 0.012, 7.151, 14.954], ["Al", 2.418, 2.895, 14.952], ["Al", 2.386, 5.734, 13.652], ["Al", 4.782, 1.491, 13.631], ["Al", -2.401, 5.799, 13.587], ["Al", 0.032, 1.558, 13.606], ["Al", 2.377, 8.456, 13.579], ["Al", 4.797, 4.234, 13.596], ["Al", 2.436, 0.043, 13.668], ["Al", 0.015, 4.291, 13.606], ["Al", -0.002, 7.139, 12.269], ["Al", 2.401, 2.888, 12.302], ["Al", 4.799, 7.134, 12.317], ["Al", 7.206, 2.897, 12.259], ["Cu", 1.204, 5.011, 11.508], ["Cu", 3.602, 0.774, 11.514], ["Cu", 6.0, 5.019, 11.501], ["Cu", 8.405, 0.767, 11.508], ["Cu", 3.6, 5.015, 11.514], ["Cu", 6.004, 0.773, 11.495], ["Cu", -1.197, 5.023, 11.487], ["Cu", 1.206, 0.763, 11.525], ["Al", 0.471, 5.914, 27.983], ["Al", 2.917, 1.935, 28.54], ["Al", 5.45, 6.106, 28.538], ["Al", 7.633, 1.934, 28.255], ["Cu", 1.693, 3.995, 29.087], ["Cu", -0.638, 8.337, 28.991], ["Cu", 6.501, 4.013, 29.196], ["Cu", 4.11, 8.26, 29.042], ["Cu", -0.687, 3.983, 29.151], ["Cu", -3.084, 8.341, 29.16], ["Cu", 4.133, 4.026, 29.008], ["Cu", 1.709, 8.137, 28.699], ["Al", -1.738, 6.198, 29.729], ["Al", 0.439, 1.9, 29.95], ["Al", 2.874, 6.119, 29.688], ["Al", 5.386, 1.865, 29.832], ["Al", 0.536, 7.544, 31.08], ["Al", 2.929, 3.285, 31.19], ["Al", 5.324, 7.52, 31.195], ["Al", 7.714, 3.218, 31.236], ["Al", 0.528, 4.794, 31.194], ["Al", 2.965, 0.551, 31.206], ["Al", 5.285, 4.787, 31.214], ["Al", 7.711, 0.478, 31.111], ["Al", 2.941, 6.139, 32.438], ["Al", 5.33, 1.892, 32.499], ["Al", -1.857, 6.151, 32.452], ["Al", 0.526, 1.906, 32.588], ["Cu", 4.13, 4.019, 33.3], ["Cu", 1.738, 8.25, 33.242], ["Cu", -0.672, 4.045, 33.309], ["Cu", -3.06, 8.258, 33.291], ["Cu", 1.73, 4.038, 33.294], ["Cu", -0.653, 8.253, 33.285], ["Cu", 6.529, 4.026, 33.297], ["Cu", 4.128, 8.257, 33.293], ["Ta", 1.692, 1.418, 24.371], ["N", 3.056, 2.136, 22.98], ["Ta", 3.742, 1.102, 21.245], ["Ta", -1.928, 4.928, 26.984], ["Ta", 5.226, 1.229, 18.298], ["Ta", -3.057, 7.308, 22.713], ["N", 1.463, 6.61, 23.975], ["Ta", 4.826, 5.357, 21.299], ["Ta", -1.902, 7.907, 26.651], ["N", -0.639, 5.022, 18.785], ["Ta", 0.841, 5.987, 22.187], ["N", -2.024, 4.533, 24.956], ["N", -2.416, 7.91, 24.591], ["N", 0.743, 1.916, 17.996], ["Ta", 7.076, 4.278, 23.015], ["Ta", 7.084, 0.158, 23.437], ["N", 7.842, 0.19, 25.347], ["N", 0.586, 0.516, 23.001], ["Ta", 1.923, 8.129, 20.386], ["N", 5.119, 7.75, 18.897], ["N", 3.288, 4.878, 18.288], ["Ta", 4.998, 2.346, 23.812], ["N", 7.183, 2.239, 23.478], ["N", 6.038, 5.076, 19.558], ["N", 3.587, 6.093, 25.894], ["N", 0.911, 2.021, 20.943], ["Ta", 7.615, 2.372, 25.56], ["Ta", 0.475, 2.458, 27.082], ["Ta", 2.819, 4.353, 26.635], ["N", 5.412, 5.741, 23.326], ["N", 0.854, 4.053, 22.95], ["Ta", 5.387, 5.092, 25.243], ["Ta", 2.365, 0.041, 18.662], ["N", 5.124, 0.477, 22.922], ["Ta", 2.6, 2.948, 17.788], ["N", 3.383, 1.794, 19.295], ["N", 1.873, 7.834, 18.326], ["N", 4.632, 0.566, 25.677], ["N", 1.124, 0.745, 26.254], ["Ta", -0.055, 3.08, 19.522], ["N", -1.237, 6.181, 22.545], ["N", -0.398, 6.326, 26.06], ["N", -1.475, 3.628, 21.202], ["Ta", 5.126, 2.065, 26.832], ["Ta", 1.568, 5.262, 19.262], ["Ta", 0.154, 4.478, 24.853], ["Ta", -0.237, 6.938, 17.93], ["Ta", 0.182, 0.13, 20.792], ["Ta", 4.504, 7.888, 26.576], ["Ta", 1.758, 7.055, 25.906], ["Ta", 4.915, 5.953, 18.021], ["N", 5.216, 3.482, 22.06], ["N", 8.039, 0.36, 21.724], ["Ta", 8.55, 0.66, 18.15], ["Ta", -2.328, 4.273, 17.895], ["Ta", -1.671, 5.997, 20.421], ["N", 4.253, 3.449, 25.476], ["Ta", -0.457, 2.275, 22.618], ["N", 1.615, 3.235, 25.509], ["N", -3.501, 6.443, 26.685], ["Ta", -0.489, 7.593, 24.192], ["N", -2.347, 8.029, 20.772], ["N", 5.614, 1.248, 20.367], ["N", 2.785, 5.472, 21.112], ["Ta", 6.406, 3.157, 20.335], ["Ta", 2.163, 3.488, 21.597], ["N", 7.489, 2.353, 18.66], ["N", 0.349, 6.771, 20.301]]}, "run_times": ["r²SCAN relaxation of a bulk crystal, in our DFT code, 2 runs (6 atoms): 15 to 16 s each on 16 vCPUs (AMD EPYC).", "r²SCAN relaxation of the bulk crystals on their common plane lattice, in our DFT code (6 atoms): 14 s on 16 vCPUs (AMD EPYC).", "melting and quenching of the film with the learned potentials PET-MAD-XS and PET-MAD (196 atoms): 1,386 s on 16 vCPUs (AMD EPYC).", "r²SCAN relaxation of the stack, in our DFT code, 3 runs (196 atoms): 3,907 to 5,356 s each on 32 vCPUs (Intel Xeon).", "r²SCAN single point, in our DFT code, 6 runs (148 to 196 atoms): 116 to 199 s each on one H100.", "search for the weakest rigid cut with the learned potentials PET-MAD-XS and PET-MAD, 3 runs (196 atoms): 140 to 187 s each on 16 vCPUs (AMD EPYC, Intel Xeon).", "r²SCAN single point, in our DFT code, 14 runs (40 to 64 atoms): 356 to 2,031 s each on 16 vCPUs (AMD EPYC, AMD EPYC 9755, AMD EPYC 9R45, Intel Xeon).", "r²SCAN single point, in our DFT code, 8 runs (132 to 154 atoms): 2,100 to 22,232 s each on 32 vCPUs (AMD EPYC, Intel Xeon).", "r²SCAN relaxation of one of the parted halves, in our DFT code, 3 runs (40 to 48 atoms): 89 to 145 s each on 16 vCPUs (AMD EPYC 9755, Intel Xeon 6975P-C).", "PBEsol relaxation of a bulk crystal, in our DFT code, 2 runs (6 atoms): 12 to 13 s each on 16 vCPUs (AMD EPYC).", "PBEsol single point, in our DFT code, 4 runs (48 to 64 atoms): 277 to 359 s each on 16 vCPUs (Intel Xeon, Intel Xeon 6975P-C).", "RPBE relaxation of a bulk crystal, in our DFT code, 2 runs (6 atoms): 21 s each on 16 vCPUs (AMD EPYC).", "RPBE single point, in our DFT code, 4 runs (48 to 64 atoms): 294 to 574 s each on 16 vCPUs (Intel Xeon, Intel Xeon 6975P-C).", "r²SCAN relaxation of one of the parted halves, in our DFT code, 2 runs (148 atoms): 591 to 1,303 s each on 32 vCPUs (AMD EPYC, AMD EPYC 9755).", "PBEsol single point, in our DFT code, 2 runs (148 to 196 atoms): 56 to 65 s each on one H100.", "RPBE single point, in our DFT code, 3 runs (148 to 196 atoms): 64 to 72 s each on one H100.", "PBEsol single point, in our DFT code (148 atoms): 1,245 s on 60 vCPUs (Intel Xeon).", "RPBE single point, in our DFT code, in which at least one calculation stopped for want of memory: 1,489 s on 60 vCPUs (Intel Xeon).", "PBEsol single point, in our DFT code, in which at least one calculation stopped for want of memory: 432 s on 32 vCPUs (AMD EPYC).", "RPBE single point, in our DFT code, in which at least one calculation stopped for want of memory: 264 s on 32 vCPUs (AMD EPYC).", "PBEsol single point, in our DFT code, 2 runs (132 atoms): 647 to 3,218 s each on 32 vCPUs (AMD EPYC, Intel Xeon).", "RPBE single point, in our DFT code, 2 runs (132 atoms): 2,184 to 3,031 s each on 32 vCPUs (Intel Xeon).", "r²SCAN transmission in our DFT code, 3 runs (316 atoms): 124 to 188 s each on one H100.", "PBEsol transmission in our DFT code (316 atoms): 118 s on one H100.", "LAK transmission in our DFT code (316 atoms): 145 s on one H100.", "r²SCAN single point, in our DFT code, in which at least one calculation stopped for want of memory, 3 runs: 1,293 to 3,048 s each on 32 vCPUs (AMD EPYC, Intel Xeon).", "r²SCAN single point, in our DFT code, 3 runs (148 to 156 atoms): 1,446 to 4,057 s each on 60 vCPUs (AMD EPYC, Intel Xeon).", "r²SCAN relaxation of one of the parted halves, in our DFT code (156 atoms): 40 s on one H100."]}